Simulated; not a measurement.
{"formula": "CaY4Zn5", "space_group": "P4/mmm", "property": "orbital make-up of the electronic states", "method": {"name": "r²SCAN, with Löwdin's projections of the states", "program": "our DFT code", "known_error": "In our tests on 61 crystals, our DFT code and VASP agreed within 0.05 eV on a centre and 1 point on a share nine times in ten, but another choice of orbitals often changes a share by 10 to 60% of itself, and typically moves a centre by 0.1 eV, or by 0.3 for an early metal's d and 0.7 for a metal's p."}, "notes": ["Our DFT code projects the states on free atoms' orbitals, made orthogonal by Löwdin's method, and our own script averages over energy, so counts and shares are approximate.", "A shell's centre is the mean energy of the middle 80% of its filled states, over all its element's atoms, and its marks are the means around their 10% and 90% points. Its count includes its share of the bonds, so a formally empty shell has one too.", "In our tests against measurement (in arXiv:1505.05245 and arXiv:2007.11150), r²SCAN put the d states of Zn and Cd 1.6 to 3.2 eV too high.", "Energies are from the Fermi level, and states are counted down to −17 eV. A shell may have gaps between its marks, so its centre is a mean and needn't be a level. Weight in a distant band can pull a mark far out, and the centre too.", "Densities of states are of both spins, and are converged to about 5%, except beside narrow peaks and in dips. Those at the Fermi level are averaged over about 0.1 eV, so beside a steep edge they take in its tail.", "The rest of the states lies in shells that aren't named, such as most elements' outer s, or in no orbital, as between the atoms. Most metals' empty p shells aren't projected on, so their neighbours' counts and shares take in part of that weight.", "The empty d shell of Ca is projected on for the shares, and not for the counts.", "The d shells of Ca and Y are wide enough to take in part of the neighbours' states, so their weight in the filled states and at the Fermi level can be too high."], "structure": {"cell": {"a": 3.579, "c": 17.929}, "sites": [["Ca", "1a", 0, 0, 0], ["Y", "2g", 0, 0, 0.2031], ["Y", "2g", 0, 0, 0.401], ["Zn", "1d", 0.5, 0.5, 0.5], ["Zn", "2h", 0.5, 0.5, 0.109], ["Zn", "2h", 0.5, 0.5, 0.3017]], "relaxed_in": "r²SCAN", "starting_structure": "a calculated one, made by putting other elements into a structure from the Materials Project or the Crystallography Open Database and relaxing it with the learned potential PET-OMat"}, "values": {"filled_shells": {"Y 4d": {"electrons_per_atom": 2.6, "centre_eV": -1.72, "lower_mark_eV": -4.6, "upper_mark_eV": -0.2}, "Zn 3d": {"electrons_per_atom": 9.9, "centre_eV": -7.18, "lower_mark_eV": -7.3, "upper_mark_eV": -7.1}}, "states_at_the_fermi_level_per_eV_per_atom": 0.81, "mean_states_per_eV_per_atom_in_ranges_from_the_fermi_level": {"−1.5 to 0 eV": 0.68, "−0.3 to 0 eV": 0.73, "0 to 0.3 eV": 0.75, "0 to 1.5 eV": 0.6}, "shares_at_the_fermi_level_percent": {"Y 4d": 66, "Ca 3d": 7, "Zn 3d": 1, "the rest": 26}, "states_at_the_fermi_level_per_eV_per_atom_of_its_element": {"Ca 3d": 0.54, "Y 4d": 1.34, "Zn 3d": 0.018}}, "ground_state": {"method": "r²SCAN", "program": "our DFT code", "energy_above_hull_meV_per_atom": 7, "magnetic_order": "none"}, "notes_on_the_results": {"notes": ["Within 1.5 eV of the Fermi level the density of states, per eV and atom and averaged over about 0.1 eV, is highest (0.98) at the upper end of that range. Within 1.5 eV of the Fermi level it is lowest (0.33) at +1.10 eV."]}, "run_times": {"this_property": ["Our DFT code, r²SCAN single point with density of states, 2 runs (10 atoms, 300 k-points, 1,296-point k-mesh for the density of states): 20 to 21 s each on 16 vCPUs (AMD EPYC).", "Of these, the runs added for the analysis of the shells (methods run: r²SCAN) used 5.3 vCPU-minutes.", "Of these, the runs added for the analysis of the Fermi level (methods run: r²SCAN) used 5.6 vCPU-minutes.", "A calculation may also rest on runs that weren't added for it."]}}